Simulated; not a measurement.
{"formula": "MgZnS2", "space_group": "P-4m2", "property": "vacancy", "of": {"defect": "S vacancy", "charge": 0}, "method": {"name": "r²SCAN supercell, relaxed in a fixed cell", "program": "dft", "known_error": "In 25 pure metals the vacancy's energy was 0.3 eV from the measured one on average and up to 1.1 eV off, and five vacancies other than O's in compounds with a gap were 0.2 to 1.1 eV too low; no alloy or metallic compound was checked, and of magnetic compounds only two oxides, whose O vacancies were 0.3 and 0.9 eV too high."}, "notes": ["It is in a supercell of 64 atoms that repeats every 11.1 Å.", "In the compound the chemical potential of S is at most its element's, and wherever it is lower, the vacancy costs less by as much.", "Only the neutral defect was calculated, though in a crystal with a gap a charged one may cost less.", "The remaining notes are on the crystal's structure and ground state.", "The gap in r²SCAN is typically 20 to 30% too narrow, by our tests."], "values": {"formation_energy_with_its_atom_put_in_its_element_eV": 4.34, "the_same_with_no_atom_moved_eV": 4.74, "element_as": "orthorhombic S₈ (space group Fddd)", "change_of_net_moment_muB": 0.0}, "structure": {"cell": {"a": 3.901, "c": 5.545}, "sites": [["Mg", "1a", 0, 0, 0], ["Zn", "1c", 0.5, 0.5, 0.5], ["S", "2g", 0, 0.5, 0.2626]], "relaxed_in": "r²SCAN", "starting_structure": "a calculated one from the Materials Project"}, "ground_state": {"method": "r²SCAN", "program": "dft", "energy_above_hull_meV_per_atom": 31, "magnetic_order": "none"}, "notes_on_the_results": {"notes": ["Relaxing moves the nearest atoms: 2 Zn by 0.38 Å inwards; 2 Mg by 0.22 Å inwards. The distances that shorten by 0.4 Å or more, to under 3.6 Å, are 4 Mg–Zn from 3.91 to 3.43 Å and 1 Zn–Zn from 3.90 to 3.23 Å.", "The crystal's gap in r²SCAN is 3.23 eV, and the vacancy leaves 2.0 electrons in it, about 0.6 eV above the valence band.", "A learned potential (PET-OMat) gave DFT its first guess. It also pushed the atoms around this vacancy to look for other minima, and the lowest that it reached in that way led DFT to the same energy as another starting structure. From the undistorted crystal, DFT reached the same energy."]}, "run_times": {"this_property": ["The learned potential PET-OMat, relaxations of a supercell with a vacancy (63 atoms, 1 defect position): 27 s on 16 vCPUs (Intel Xeon).", "r²SCAN relaxation in a fixed cell, 4 runs (4 k-points): from 17 s (63 atoms, 6 steps) to 39 s (63 atoms, 7 steps) on 16 vCPUs (Intel Xeon), summing to 1.7 min.", "r²SCAN single point, 7 runs (63 atoms): from 18 s to 49 s (both of those: 4 k-points, spin-polarised) on 16 vCPUs (Intel Xeon), summing to 3.3 min.", "r²SCAN single point, 3 runs: from 4 s (4 atoms, 64 k-points) to 54 s (63 atoms, 4 k-points) on 4 vCPUs (Intel Xeon), summing to 65 s.", "Together these used 92 vCPU-minutes.", "Its runs, timed or not, include those on the perfect crystal, but not any shared ones behind its element's energy."]}}